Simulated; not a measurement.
{"formula": "AgAu5Sn", "space_group": "C2/c", "property": "Mössbauer parameters", "of": {"nucleus": "119Sn"}, "method": {"name": "r²SCAN", "program": "dft", "known_error": "In our tests its isomer shifts missed 27 measured ones by 0.12 mm/s on average, and its splittings were typically a quarter off, and too large for tin(II)."}, "notes": ["The parameters are for atoms at rest. Velocities are for the γ ray of 23.87 keV. The splitting has the sign of eQVzz, for the excited level's tabulated quadrupole moment Q of −132 mb (Stone, IAEA, INDC(NDS)-0833, 2021).", "The isomer shift is against CaSnO₃ or SnO₂, from the density at the nucleus by a straight line that is fitted to the measured shifts of 27 sites. How well it ranks similar crystals hasn't been tested.", "Spin–orbit coupling is left out, which can move the gradients at and beside Au and Sn. In our tests it moved some heavy elements' by next to nothing, and Bi's in Bi₂Se₃ by over half."], "caution": "The crystal's structure or ground state is in some doubt; see the notes after the results.", "structure": {"cell": {"a": 6.423, "b": 8.017, "c": 10.586, "beta": 103.96}, "sites": [["Ag", "4e", 0, 0.179, 0.25], ["Au", "4e", 0, 0.8048, 0.25], ["Au", "8f", 0.1154, 0.5053, 0.6534], ["Au", "8f", 0.1826, 0.1022, 0.5444], ["Sn", "4c", 0.25, 0.25, 0]], "relaxed_in": "r²SCAN", "starting_structure": "a calculated one from the Alexandria database"}, "values": {"sites": {"Sn": {"isomer_shift_mm_per_s": 2.12, "quadrupole_splitting_mm_per_s": 0.93, "Vzz_1e21_V_per_m2": -11.2, "asymmetry": 0.17, "Vzz_axis": "at 33° to its shortest bond (to Au)"}}}, "ground_state": {"method": "r²SCAN", "program": "dft", "energy_above_hull_meV_per_atom": 67, "magnetic_order": "none"}, "notes_on_the_results": {"notes": ["By Löwdin's projections, Sn's valence shell holds 1.66 s and 2.94 p electrons, of which the p orbital along the axis of Vzz holds 1.05 electrons, and the two across it 0.95 each on average. These counts move charge from anions to cations, so they compare only between sites with like neighbours, and to about 0.03 electron. In our tests an imbalance of under 0.2 electron followed the gradient poorly. In a few test crystals an s electron was worth about +3.6 mm/s of shift, and a p electron −0.4.", "The remaining notes are on the crystal's structure and ground state.", "The crystal's relaxation moved far from the starting structure."]}, "run_times": {"this_property": ["r²SCAN single point with electric field gradients, 2 runs (14 atoms): 25 s (336 k-points) and 63 s (720 k-points) on 16 vCPUs (Intel Xeon).", "r²SCAN single point (14 atoms, 336 k-points): 34 s on 16 vCPUs (Intel Xeon).", "Together these used 33 vCPU-minutes."]}}